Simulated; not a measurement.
{"title": "Diffusion of N through CuAl₂, as an interstitial", "series": ["Light impurities in CuAl₂, between the sites", "N in intermetallic compounds, between the sites"], "method": "Plane-wave PAW DFT in VASP 6.6.1, in a neutral periodic cell of the ideal crystal, of fixed size, with no spin–orbit coupling. The supercells have no spin, though PBEsol tested the guest's main structures for a moment. The learned potentials PET-MAD-S 1.6 and PET-OMat-S 1.0 proposed structures and shaped the optimiser's steps, and give none of the values. r²SCAN relaxed them with quicker settings: a coarse 2×2×2 k-mesh, a smearing of 0.2 eV, a cutoff of 400 eV, and softer PAW datasets, some with fewer semicore shells. Those also gave the guest's force constants, by central differences with the host held still. Its final energies are single points at 500 eV, with the recommended or harder datasets, on a 5×5×5 mesh in the coarse mesh's density (Harris's energy), extrapolated from a smearing of 0.1 eV to none. For those each structure was given any symmetry that it had within 0.1 Å, and stretched to those datasets' lattice, which was relaxed at 800 eV. r²SCAN+rVV10, PBEsol and RPBE gave single points at those structures on the coarse mesh, stretched to each one's own lattice (for r²SCAN+rVV10 only to first order, by the pressure), and take r²SCAN's correction for the mesh and its force constants. Each relaxed its own gases and elements.", "search": "Between them the potentials found 11 forms and tried 26 paths. r²SCAN's runs on those that could matter numbered 4 for single points, 1 for relaxations and 2 for searches for saddles. Each new saddle that converged was followed down to its ends. Twenty random cases were searched again, harder and from another seed but with the same potentials. They gave no path that was over 0.02 eV (1%) lower. The guest may push out a host atom that stays near, but the crystal has no other defect. In a real film, grain boundaries are often much faster than the lattice.", "definitions": "A migration barrier is the highest saddle of the lowest path found on which the guest can travel without end in those directions, over its lowest form. Directions are on the conventional cell's three axes. The diffusivity is a lone interstitial's, from harmonic transition-state theory for each hop found, summed over the crystal's network of them. It counts only the guest's own vibrations, and leaves out the host's, tunnelling, recrossing, expansion, melting and changes of phase. The theory fails where a barrier is under a few kT, and an error of 0.1 eV is 0.75 decades at 400 °C. The activation energy and D₀ are those of the tangent to ln D against 1/kT. The permeability is the interstitials' steady flux times a film's thickness, with 1 bar of each named gas on one side and no guest on the other. It assumes a dilute solution, surfaces in equilibrium with the gases, and that no compound of the guest forms, so under a reactive gas it's only a coefficient, to be scaled down to the guest's real activity. A relaxation volume is the defect's swelling of the crystal at a fixed shape: the rise in the cell's pressure times its volume, over the bulk modulus for an even scaling of the perfect crystal. A free crystal's can differ much where the crystal is anisotropic or its atoms shift under pressure, and a small one even in sign. The strain energy is roughly what the even swelling would release, and hasn't been taken off.", "known_errors": "The main method was set against measurements of B, C, N or O in compounds: 1 of its activation energies was off by 8% (0.17 eV too high). That had too few cases for a verdict. Any other quantity here is unchecked. In tests, a still finer mesh moved barriers by up to 0.04 eV (3%) in eight cases, harder datasets at 600 eV by up to 0.01 eV (1%) in six, and a self-consistent density by as much in five. The fine mesh's own correction can be 0.2 eV (about 10%), so the path that the coarse one chose may not be quite the lowest. The cell's size wasn't tested. Relaxation volumes come from the coarse mesh, and were up to 12% off for five interstitials, and probably about 20% for copper's vacancy, though one doubtful test gave 50%. A hop that seemed to lie well under the highest had only one single point, which can miss its top.", "host": {"name": "CuAl₂", "structure": "the θ phase", "space_group": "I4/mcm (140)", "r²SCAN lattice constants, Å": [5.994, 5.994, 4.793], "r²SCAN bulk modulus, under a uniform stretch with no relaxation, GPa": 113, "supercell": "96 sites, about 12 Å or more from their images", "formation energy, eV per atom": {"r²SCAN": -0.16, "r²SCAN+rVV10": -0.15, "PBEsol": -0.17, "RPBE": -0.15}, "r²SCAN mean Bader charges, e": {"Cu": -2.06, "Al": 1.03}}, "traps": "In r²SCAN, the Al vacancy binds this guest by 0.25 eV. In r²SCAN, the Cu vacancy binds this guest by 0.25 eV. Such traps lower the effective diffusivity, but not the steady permeation by interstitials.", "values": {"migration barrier along [0 0 1], eV": {"static": {"r²SCAN": 1.78, "r²SCAN+rVV10": 1.78, "PBEsol": 1.56, "RPBE": 1.51}, "with zero-point energies": {"r²SCAN": 1.75, "r²SCAN+rVV10": 1.74, "PBEsol": 1.52, "RPBE": 1.47}}, "migration barrier in all three dimensions, eV": {"static": {"r²SCAN": 2.75, "r²SCAN+rVV10": 2.74, "PBEsol": 2.4, "RPBE": 2.29}, "with zero-point energies": {"r²SCAN": 2.72, "r²SCAN+rVV10": 2.71, "PBEsol": 2.37, "RPBE": 2.26}}, "agreement": "r²SCAN, r²SCAN+rVV10, PBEsol and RPBE put the lowest static barrier from 1.51 to 1.78 eV, a spread of 15% of r²SCAN's value.", "diffusivity in the fastest direction": {"direction, in r²SCAN at 400 °C": "along [0 0 1]", "log₁₀ D, with D in m²/s": {"100 °C": {"r²SCAN": -29.7, "r²SCAN+rVV10": -29.6, "PBEsol": -26.7, "RPBE": -25.9}, "400 °C": {"r²SCAN": -19.0, "r²SCAN+rVV10": -19.0, "PBEsol": -17.3, "RPBE": -16.9}, "800 °C": {"r²SCAN": -14.0, "r²SCAN+rVV10": -14.0, "PBEsol": -13.0, "RPBE": -12.7}}, "activation energy at 400 °C, eV": {"r²SCAN": 1.78, "r²SCAN+rVV10": 1.77, "PBEsol": 1.55, "RPBE": 1.5}, "log₁₀ D₀ at 400 °C, with D₀ in m²/s": {"r²SCAN": -5.7, "r²SCAN+rVV10": -5.7, "PBEsol": -5.7, "RPBE": -5.7}}, "diffusivity in the slowest direction": {"direction, in r²SCAN at 400 °C": "within the (0 0 1) plane", "log₁₀ D, with D in m²/s": {"100 °C": {"r²SCAN": -42.5, "r²SCAN+rVV10": -42.4, "PBEsol": -37.8, "RPBE": -36.3}, "400 °C": {"r²SCAN": -26.0, "r²SCAN+rVV10": -25.9, "PBEsol": -23.4, "RPBE": -22.6}, "800 °C": {"r²SCAN": -18.3, "r²SCAN+rVV10": -18.3, "PBEsol": -16.7, "RPBE": -16.2}}, "activation energy at 400 °C, eV": {"r²SCAN": 2.75, "r²SCAN+rVV10": 2.74, "PBEsol": 2.4, "RPBE": 2.29}, "log₁₀ D₀ at 400 °C, with D₀ in m²/s": {"r²SCAN": -5.4, "r²SCAN+rVV10": -5.4, "PBEsol": -5.4, "RPBE": -5.4}}, "log₁₀ of the permeability in the fastest direction, in atoms m⁻¹ s⁻¹": {"under N₂": {"100 °C": {"r²SCAN": 13.8, "r²SCAN+rVV10": 15.1, "PBEsol": 14.4, "RPBE": 8.5}, "400 °C": {"r²SCAN": 15.7, "r²SCAN+rVV10": 16.4, "PBEsol": 16.0, "RPBE": 12.8}, "800 °C": {"r²SCAN": 16.7, "r²SCAN+rVV10": 17.1, "PBEsol": 16.9, "RPBE": 14.8}}, "under NH₃ and H₂": {"100 °C": {"r²SCAN": 10.6, "r²SCAN+rVV10": 11.8, "PBEsol": 7.8, "RPBE": 7.5}, "400 °C": {"r²SCAN": 16.5, "r²SCAN+rVV10": 17.2, "PBEsol": 15.0, "RPBE": 14.7}, "800 °C": {"r²SCAN": 19.4, "r²SCAN+rVV10": 19.8, "PBEsol": 18.5, "RPBE": 18.3}}}}, "the lowest form, in r²SCAN": {"form": "The guest lies 1.81 Å from the nearest site, which is one of Al.", "guest's nearest atoms' distances, Å": {"Al": [1.89, 1.89, 1.89, 1.89]}, "guest's Bader charge, e": -2.42, "guest's Bader volume, Å³": 15.5, "quanta of the guest's vibrations, meV": [68, 68, 74], "relaxation volume, Å³": 6.4, "strain energy of the fixed cell, eV": 0.01, "atoms around the guest (x y z from it, Å)": "Al 1.06 -1.06 1.15; Al -1.06 1.06 1.15; Al -1.06 -1.06 -1.15; Al 1.06 1.06 -1.15; Cu 3.10 0.00 0.00; Cu -3.10 0.00 0.00; Cu 0.00 3.10 0.00; Cu 0.00 -3.10 0.00; Al 2.14 2.14 1.25; Al -2.14 -2.14 1.25; Al 2.14 -2.14 -1.25; Al -2.14 2.14 -1.25"}, "the highest saddle for travel along [0 0 1], in r²SCAN": {"on a hop in which": "the guest moves 2.4 Å", "form": "The guest lies 1.68 Å from the nearest site, which is one of Al.", "guest's nearest atoms' distances, Å": {"Al": [1.88, 1.88, 1.93, 2.31, 2.31]}, "guest's Bader charge, e": -2.42, "guest's Bader volume, Å³": 15.3, "quanta of the guest's vibrations across the path, meV": [64, 71], "relaxation volume, Å³": 7.6, "strain energy of the fixed cell, eV": 0.01, "atoms around the guest (x y z from it, Å)": "Al 1.82 -0.47 0.00; Al -0.47 1.82 0.00; Al -1.36 -1.36 0.00; Al -0.20 -0.20 2.29; Al -0.20 -0.20 -2.29; Cu 0.76 -2.46 1.22; Cu -2.46 0.76 1.22; Cu -2.46 0.76 -1.22; Cu 0.76 -2.46 -1.22; Al 1.68 1.68 2.49; Al 1.68 1.68 -2.49"}, "the highest saddle for travel in all three dimensions, in r²SCAN": {"on a hop in which": "the guest moves 4.24 Å", "form": "The guest lies 1.43 Å from the nearest site, which is one of Al.", "guest's nearest atoms' distances, Å": {"Al": [1.79, 1.79], "Cu": [2.11, 2.11]}, "guest's Bader charge, e": -1.95, "guest's Bader volume, Å³": 13.3, "quanta of the guest's vibrations across the path, meV": [36, 105], "relaxation volume, Å³": 8.8, "strain energy of the fixed cell, eV": 0.02, "atoms around the guest (x y z from it, Å)": "Al -0.67 0.67 1.52; Al 0.67 -0.67 -1.52; Cu 1.49 1.49 0.00; Cu -1.49 -1.49 0.00; Al 0.56 -2.45 1.23; Al 2.45 -0.56 1.23; Al -2.45 0.56 -1.23; Al -0.56 2.45 -1.23; Cu -1.51 -1.52 2.44; Cu 1.52 1.51 2.44; Cu 1.51 1.52 -2.44; Cu -1.52 -1.51 -2.44"}, "path": {"about": "These hops can be repeated without end, with any steps between forms that differ by under 0.35 Å, which are taken to have no barrier and aren't listed. Energies here are r²SCAN's with the quicker settings, which can be 0.1 eV or more off, over form A, which is the lowest. A form with no energy wasn't fully relaxed in DFT, and its shape may be a learned potential's.", "forms": {"A": {"energy, eV": 0.0, "form": "The guest lies 1.81 Å from the nearest site, which is one of Al.", "guest's nearest atoms' distances, Å": {"Al": [1.89, 1.89, 1.89, 1.89]}}}, "hops": [{"from": "A", "to": "A", "in which": "the guest moves 2.4 Å", "top, eV": 1.68}]}, "run_times": ["a perfect crystal, relaxed in r²SCAN in VASP, 4 runs (1 to 6 atoms): 50 to 1,471 s each on 32 vCPUs (AMD EPYC, Intel Xeon).", "a perfect crystal, relaxed in PBEsol in VASP, 3 runs (1 to 6 atoms): 27 to 657 s each on 32 vCPUs (AMD EPYC).", "a perfect crystal, relaxed in RPBE in VASP, 3 runs (1 to 6 atoms): 27 to 984 s each on 32 vCPUs (AMD EPYC, Intel Xeon).", "a perfect crystal, relaxed in r²SCAN+rVV10 in VASP, 3 runs (1 to 6 atoms): 52 to 1,586 s each on 32 vCPUs (AMD EPYC, Intel Xeon).", "a reference gas, relaxed in r²SCAN in VASP, with its vibrations, 3 runs (2 to 4 atoms): 197 to 542 s each on 16 vCPUs (AMD EPYC).", "a reference gas, relaxed in PBEsol in VASP, with its vibrations, 3 runs (2 to 4 atoms): 131 to 211 s each on 16 vCPUs (AMD EPYC).", "a reference gas, relaxed in RPBE in VASP, with its vibrations, 3 runs (2 to 4 atoms): 90 to 210 s each on 16 vCPUs (AMD EPYC).", "a reference gas, relaxed in r²SCAN+rVV10 in VASP, with its vibrations, 3 runs (2 to 4 atoms): 550 to 1,448 s each on 16 vCPUs (AMD EPYC).", "single points in r²SCAN and r²SCAN+rVV10 in VASP, with Bader charges by critic2, and r²SCAN's levels on the fine mesh, 4 runs (96 to 97 atoms): 1,627 to 4,815 s each on 32 vCPUs (AMD EPYC, Intel Xeon).", "a PBEsol single point in VASP, on the coarse mesh, 4 runs (96 to 97 atoms): 329 to 507 s each on 16 vCPUs (AMD EPYC, Intel Xeon).", "a RPBE single point in VASP, on the coarse mesh, 4 runs (96 to 97 atoms): 535 to 704 s each on 16 vCPUs (AMD EPYC, Intel Xeon).", "a search for forms and paths with the learned potential PET-MAD-S 1.6, which only proposes structures (97 atoms): 746 s on 8 vCPUs (AMD EPYC).", "a search for forms and paths with the learned potential PET-OMat-S 1.0, which only proposes structures (97 atoms): 323 s on 8 vCPUs (AMD EPYC).", "the choice of the next runs, with any further paths from the learned potential PET-MAD-S 1.6, 4 runs: 1 to 2 s each on 4 vCPUs (AMD EPYC).", "a r²SCAN single point in VASP, to screen a proposed structure, 4 runs (97 atoms): 381 to 702 s each on 16 vCPUs (AMD EPYC, Intel Xeon).", "a r²SCAN relaxation in VASP, with the guest's force constants (97 atoms): 1,342 s on 32 vCPUs (Intel Xeon).", "a r²SCAN search for a saddle in VASP, with the guest's force constants and a descent to its ends, 2 runs (97 atoms): 5,221 to 6,305 s each on 32 vCPUs (AMD EPYC).", "PBEsol single points in VASP, with and without spin, 2 runs (97 atoms): 962 to 1,340 s each on 16 vCPUs (AMD EPYC)."]}